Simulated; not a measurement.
{"material": "amorphous Ge₃₅S₃₅Te₃₀", "family": "infrared chalcogenide glasses", "design": {"base": "S", "second": "Ge", "second_percent": 35, "third": "Te", "third_percent": 30, "fourth": null, "fourth_percent": 0}, "nominal_atomic_percent": {"Ge": 35.0, "S": 35.0, "Te": 30.0}, "method": "One cell of this glass, which learned potentials quenched from the melt and DFT then relaxed. One cell's values scatter about the glass's. The melts were cooled under a load, which was chosen to bring six trial glasses near their measured densities. So fast a quench leaves more disorder than a real glass has, and the composition may really crystallise or unmix. VASP then calculated the cells in r²SCAN+rVV10 at one k-point, without spin. A cell counts as relaxed if no force is over 0.15 eV/Å. A learned potential proposes how the ions follow a strain or a field, and directions in which it slides are pinned. That can leave one cell's modulus a fifth too high. The moduli are Voigt's averages, an upper bound. Neighbours are counted within 0.4 Å of the sum of their covalent radii but not across four-membered rings, and their means are over the atoms. The mean bond length averages each kind of bond's median. The formation energy is from the elements' crystals and molecules, whose runs had their own cutoff and k-meshes, with no correction. The electrons' responses are plain r²SCAN's. The spectrum is of independent electrons on a finer mesh, with the empty bands raised by HSE06's shift. Tauc's line is fitted where α is 100,000 to 400,000 per cm. The index is at 1550 nm, from that spectrum alone. The index leaves out the defects' absorption, below the Tauc gap or under 0.25 eV in r²SCAN. A nearly gapless cell's index can be a fifth from the others'.", "check_against_measurements": {"summary": "Against measurements on chalcogenide films and glasses, this method's mean error, and its root-mean-square error in a change, were: density 3% low and 4% (32 cases, and 1 with no value); Young's modulus 14% low and 20% (32 cases); index 7% high and 11% (18 cases); dielectric constant κ 4% high and 24% (8 cases, and 2 with no value); Tauc gap 22% low and 29% (27 cases). Over amorphous materials of all sorts, they were 1% high and 2% for 50 bond lengths, and 1% high and 13% for 53 coordination numbers. Between like materials the Tauc gap did no better than predicting no change. There were too few cases to judge dielectric constant κ. No formation energy or thermal conductivity was compared.", "properties": {"density": {"bar": "met", "least_change_taken_as_resolved": "10%"}, "Young's modulus": {"bar": "missed, with an error in a change of 20%, against a bar of 13% and 44% for predicting no change", "least_change_taken_as_resolved": "22%"}, "refractive index": {"bar": "missed, with an error in a change of 11%, against a bar of 3.5% and 22% for predicting no change", "least_change_taken_as_resolved": "13%"}, "mean bond length": {"bar": "missed, with an error in a change of 2.7% among films, against a bar of 2% and 22% for predicting no change", "least_change_taken_as_resolved": "4%"}, "mean coordination number": {"bar": "missed, with an error in a change of 13% (15% among films), against a bar of 10% and 69% for predicting no change", "least_change_taken_as_resolved": "17%"}}, "failed": {"Tauc gap, between like materials": "an error in a change of 29%, against a bar of 9% and 24% for predicting no change"}}, "atoms_in_the_cell": {"Ge": 35, "S": 35, "Te": 30}, "density_g_per_cm3": 4.272, "youngs_modulus_gpa": 27.776, "mean_coordination": 2.7, "mean_bond_length_angstrom": 2.428, "formation_energy_ev_per_atom": -0.124, "static_dielectric_constant": 14.414, "refractive_index": 3.245, "tauc_gap_ev": 0.728, "bulk_modulus_gpa": 19.736, "shear_modulus_gpa": 10.975, "electronic_dielectric_constant": 9.105, "hse06_gap_between_levels_at_gamma_ev": 1.006, "failures": [], "structure_from_the_learned_potential": {"cubic_cell_side_angstrom": 14.297, "positions_angstrom": {"Ge": [[10.973, 3.288, 8.73], [2.87, 2.118, 1.314], [2.998, 12.336, 13.159], [6.327, 4.984, 11.171], [13.703, 12.125, 7.632], [0.853, 8.177, 3.25], [11.33, 0.201, 3.878], [2.811, 2.176, 4.265], [8.743, 2.238, 11.919], [7.248, 7.06, 12.365], [8.64, 12.446, 3.008], [4.605, 10.414, 10.35], [5.846, 10.698, 13.372], [4.771, 7.54, 7.691], [1.542, 0.547, 12.748], [7.338, 7.026, 4.395], [9.421, 8.258, 11.667], [1.807, 8.923, 14.014], [13.81, 3.62, 5.253], [6.054, 6.256, 1.355], [3.489, 4.191, 9.053], [11.127, 10.2, 10.021], [1.663, 9.118, 6.444], [7.353, 9.864, 6.988], [12.161, 1.785, 5.657], [6.756, 2.541, 8.432], [6.044, 2.99, 0.145], [12.666, 5.78, 2.598], [8.913, 1.087, 1.009], [7.039, 9.606, 2.128], [11.053, 11.403, 5.09], [10.604, 4.999, 5.351], [12.974, 9.026, 12.916], [0.631, 1.644, 8.566], [0.741, 5.537, 14.266]], "S": [[7.983, 3.127, 1.214], [14.175, 4.245, 3.171], [6.457, 2.768, 12.171], [9.086, 10.395, 10.974], [6.474, 5.27, 3.315], [4.813, 4.858, 0.094], [7.48, 13.979, 1.907], [10.567, 5.267, 3.129], [7.782, 10.395, 0.152], [12.419, 1.546, 7.943], [1.619, 2.557, 13.787], [1.83, 7.334, 5.097], [7.935, 6.441, 0.126], [9.503, 13.459, 4.897], [1.764, 6.996, 1.577], [12.773, 10.704, 11.445], [9.106, 0.424, 13.164], [10.136, 2.85, 5.808], [8.588, 8.216, 2.959], [4.848, 1.22, 0.702], [14.068, 9.951, 0.306], [3.309, 3.767, 2.765], [6.82, 11.281, 3.62], [10.912, 1.34, 1.967], [12.787, 5.584, 0.419], [2.561, 10.623, 11.871], [7.395, 4.576, 9.271], [4.158, 5.392, 10.871], [1.181, 13.175, 14.182], [12.931, 7.861, 3.386], [6.072, 11.862, 11.538], [4.464, 11.792, 0.456], [1.555, 3.01, 5.98], [1.864, 0.752, 2.78], [3.488, 14.137, 11.909]], "Te": [[4.735, 8.43, 1.902], [8.843, 1.185, 9.5], [10.73, 8.167, 13.876], [0.5, 7.309, 12.106], [5.467, 8.729, 5.378], [2.975, 11.184, 5.525], [9.707, 9.354, 6.264], [1.118, 12.461, 9.52], [4.705, 0.657, 5.226], [6.888, 2.174, 5.772], [4.944, 8.334, 12.511], [8.463, 5.926, 6.441], [6.774, 8.42, 9.103], [0.197, 13.852, 5.768], [13.887, 0.406, 10.908], [10.632, 11.07, 2.263], [13.445, 9.691, 6.738], [11.0, 7.581, 9.698], [4.226, 12.312, 8.233], [6.89, 12.358, 7.413], [10.154, 4.315, 12.511], [0.92, 4.243, 9.424], [12.379, 3.317, 11.172], [4.393, 1.776, 9.231], [11.248, 12.383, 8.505], [13.279, 12.809, 3.496], [1.686, 10.613, 2.977], [4.489, 5.15, 6.838], [12.768, 5.473, 6.777], [2.525, 8.339, 8.746]]}}, "structure_relaxed_by_dft": {"cubic_cell_side_angstrom": 14.28, "positions_angstrom": {"Ge": [[11.152, 3.206, 9.213], [2.991, 2.049, 1.441], [2.833, 12.297, 13.197], [6.298, 5.026, 11.151], [13.598, 11.793, 7.55], [0.919, 7.866, 3.147], [11.274, 0.438, 3.954], [2.981, 2.063, 4.403], [8.79, 2.521, 11.994], [7.109, 7.062, 12.396], [8.635, 12.47, 2.856], [4.677, 10.407, 10.064], [5.726, 10.662, 13.221], [4.833, 7.606, 7.668], [1.473, 0.609, 12.932], [7.358, 7.142, 4.388], [9.235, 8.271, 11.636], [1.686, 9.136, 13.889], [13.937, 3.482, 5.385], [5.853, 6.355, 1.413], [3.482, 4.185, 9.036], [10.995, 10.243, 10.013], [1.622, 8.988, 6.308], [7.654, 9.959, 6.907], [12.303, 1.696, 5.951], [6.865, 2.576, 8.463], [5.979, 3.139, 0.129], [12.7, 5.47, 2.606], [8.803, 1.289, 1.103], [6.95, 9.622, 2.024], [11.34, 11.29, 4.366], [10.723, 4.995, 5.462], [12.874, 9.02, 12.814], [0.727, 1.462, 8.882], [0.734, 5.494, 14.093]], "S": [[7.881, 3.329, 1.264], [14.087, 3.811, 3.196], [6.394, 2.9, 12.149], [9.054, 10.483, 11.141], [6.346, 5.417, 3.385], [4.62, 4.912, 0.182], [7.422, 14.165, 2.109], [10.576, 5.14, 3.224], [7.684, 10.381, 0.029], [12.551, 1.45, 8.26], [1.623, 2.584, 14.017], [1.975, 7.188, 5.01], [7.745, 6.52, 0.201], [9.713, 13.18, 4.781], [1.843, 6.614, 1.57], [12.714, 10.718, 11.36], [8.972, 0.649, 13.246], [10.294, 2.875, 6.096], [8.55, 8.26, 2.854], [4.906, 1.253, 0.585], [13.814, 9.98, 0.285], [3.424, 3.676, 2.916], [6.802, 11.313, 3.509], [10.819, 1.544, 2.017], [12.77, 5.286, 0.426], [2.192, 10.602, 11.98], [7.398, 4.664, 9.246], [4.127, 5.425, 10.818], [1.184, 13.231, 0.128], [12.998, 7.549, 3.356], [5.939, 11.893, 11.409], [4.417, 11.759, 0.4], [1.692, 2.813, 6.114], [2.156, 0.576, 2.905], [3.311, 14.083, 11.931]], "Te": [[4.576, 8.548, 1.888], [8.901, 1.254, 9.621], [10.722, 7.84, 13.72], [0.472, 7.4, 12.001], [5.563, 8.907, 5.44], [2.749, 11.081, 5.166], [9.968, 9.42, 5.967], [1.37, 12.344, 8.914], [4.946, 0.64, 5.375], [7.072, 2.237, 5.805], [4.804, 8.313, 12.419], [8.499, 5.974, 6.403], [6.813, 8.611, 9.091], [0.053, 13.662, 5.746], [13.811, 0.509, 11.211], [10.531, 11.27, 1.694], [13.331, 9.35, 6.65], [10.767, 7.657, 9.593], [4.446, 12.193, 7.938], [7.284, 12.422, 7.516], [9.939, 4.805, 12.407], [0.958, 4.194, 9.508], [12.162, 2.912, 11.755], [4.456, 1.769, 9.155], [11.174, 12.349, 8.471], [13.312, 13.303, 3.205], [1.216, 10.451, 2.895], [4.54, 5.194, 6.842], [12.977, 5.496, 6.745], [2.541, 8.401, 8.654]]}}, "run_times": ["melt and quench on a learned NEP in LAMMPS, and an anneal on PET-MAD-S 1.6, 6 runs (100 atoms): 743 to 1,045 s each on 4 vCPUs (Intel Xeon).", "r²SCAN+rVV10 relaxation in VASP, 6 runs (100 atoms): 525 to 1,382 s each on 16 vCPUs (AMD EPYC, Intel Xeon).", "r²SCAN response to a field in VASP, 4 runs (100 atoms): 1,699 to 3,325 s each on 16 vCPUs (AMD EPYC).", "r²SCAN+rVV10 force constants in VASP, 4 runs (100 atoms): 584 to 749 s each on 16 vCPUs (AMD EPYC).", "r²SCAN+rVV10 elastic constants in VASP, 6 runs (100 atoms): 790 to 1,566 s each on 16 vCPUs (AMD EPYC, Intel Xeon).", "HSE06 levels in VASP, 4 runs (100 atoms): 158 to 250 s each on 16 vCPUs (AMD EPYC, Intel Xeon).", "r²SCAN optical spectrum in VASP, 4 runs (100 atoms): 398 to 997 s each on 16 vCPUs (AMD EPYC, Intel Xeon)."]}